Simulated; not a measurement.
{"formula": "Tl2AgAsCl6", "space_group": "I4/m", "property": "effective masses", "method": {"name": "r²SCAN+rVV10 without spin–orbit coupling or phonons, as the bare bands' conductivity masses, averaged over each edge's carriers at 300 K", "program": "The DFT code and BoltzTraP2 26.3.1", "known_error": "In our tests against HSE06 with spin–orbit coupling, r²SCAN's mean masses were 8% off for the electrons of 12 semiconductors and 13% off for the holes of nine, which were mostly too light."}, "notes": ["A carrier's mass is the harmonic mean over directions.", "The distance to the next band is the least at one k-point, among the states within 0.1 eV of the edge.", "Spin–orbit coupling on its heavy atoms can change the masses markedly.", "Coordinates of k are in the reciprocal axes of the conventional cell.", "The remaining notes are on the crystal's structure and ground state.", "r²SCAN+rVV10 puts Cu's and Ag's filled d levels too high, so such a compound's gap is typically 1 to 2 eV too narrow, and can close."], "values": {"electron_mass_mₑ": 0.5, "electron_masses_by_direction_mₑ": {"in the ab plane": 0.54, "along c": 0.44}, "electron_density_of_states_mass_mₑ": 1.3, "effective_density_of_conduction_states_at_300_K_per_cm3": 3.5e+19, "conduction_bottom_at": "zone-boundary point k = (0.5, 0, 0.5)", "distance_to_the_next_conduction_band_eV": 1.5, "hole_mass_mₑ": 0.51, "hole_masses_by_direction_mₑ": {"in the ab plane": 0.41, "along c": 1.0}, "hole_density_of_states_mass_mₑ": 0.99, "effective_density_of_valence_states_at_300_K_per_cm3": 2.5e+19, "valence_top_at": "zone-boundary point k = (0.5, 0.5, 0)", "distance_to_the_next_valence_band_eV": 0.85}, "structure": {"cell": {"a": 7.07, "c": 10.404}, "sites": [["Tl", "4d", 0, 0.5, 0.25], ["Ag", "2a", 0, 0, 0], ["As", "2b", 0, 0, 0.5], ["Cl", "4e", 0, 0, 0.2594], ["Cl", "8h", 0.2037, 0.3102, 0]], "relaxed_in": "r²SCAN+rVV10", "starting_structure": "a calculated one from the Alexandria database"}, "ground_state": {"method": "r²SCAN+rVV10", "program": "dft", "energy_above_hull_meV_per_atom": 13, "magnetic_order": "none"}, "notes_on_the_results": {"notes": ["The remaining notes are on the crystal's structure and ground state.", "The crystal's relaxation began in space group P-1 with 10 atoms in the primitive cell, and ended within 0.03 Å of the higher symmetry of space group I4/m."]}, "run_times": {"this_property": ["r²SCAN+rVV10 single point with band energies, 5 runs (10 atoms, 60 k-points): from 7 s (bands at 262 k-points) to 26 s (bands at 320 k-points) on 16 vCPUs, summing to 94 s.", "BoltzTraP2, band interpolation and Boltzmann transport (10 atoms, 2 bands, 637 irreducible k-points): 6 s on 4 vCPUs (Intel Xeon).", "Together these used 25 vCPU-minutes."]}}